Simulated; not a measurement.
{"material": "amorphous Sb₃₃Ge₃₀S₃₇", "nominal_atomic_percent": {"Ge": 30.0, "S": 37.0, "Sb": 33.0}, "how_its_cells_were_made": "A learned potential (a NEP) cooled 6 melts of about 100 atoms (starting temperature 1200 K) at 0.7 K/ps, under 0.3 GPa, and another, PET-MAD, annealed them. VASP, in r²SCAN+rVV10 without spin, then relaxed each glass's atoms and volume at 0 K. The melts were cooled under a load, which was chosen to bring six trial glasses near their measured densities. So fast a quench leaves more disorder than a real glass has, and the composition may really crystallise or unmix.", "cell": "Number 6 of 6. One cell's values scatter about the glass's.", "atoms_in_the_cell": {"Ge": 31, "S": 38, "Sb": 34}, "structure": {"method": "A learned potential's quench, last relaxed in r²SCAN+rVV10 by our DFT code.", "cubic_cell_side_angstrom": 13.995, "positions_angstrom": {"Ge": [[6.15, 3.41, 9.97], [11.11, 10.41, 13.52], [0.64, 9.84, 12.37], [13.51, 0.44, 9.0], [2.02, 1.33, 5.53], [9.6, 0.68, 1.56], [9.3, 4.86, 10.84], [1.75, 8.8, 7.48], [5.92, 11.22, 3.34], [4.4, 3.54, 13.1], [4.22, 3.44, 3.32], [3.16, 9.81, 1.73], [3.6, 0.52, 0.78], [10.62, 5.68, 7.77], [13.7, 11.93, 9.11], [1.79, 5.75, 12.28], [1.9, 11.01, 8.6], [7.88, 0.59, 5.5], [8.68, 11.1, 5.97], [10.21, 5.93, 3.61], [12.86, 0.3, 13.02], [1.69, 13.8, 2.37], [7.53, 0.63, 2.99], [6.88, 11.6, 13.42], [1.46, 0.58, 10.54], [6.1, 9.48, 0.45], [6.28, 11.49, 5.75], [4.33, 3.9, 6.72], [9.0, 7.5, 0.4], [5.38, 1.7, 2.02], [12.32, 12.41, 0.54]], "S": [[4.48, 2.47, 11.1], [2.88, 12.67, 7.48], [10.24, 6.33, 12.88], [7.65, 7.1, 5.9], [5.94, 13.65, 6.26], [6.98, 1.78, 8.69], [3.13, 11.13, 10.51], [4.01, 5.69, 12.67], [9.55, 13.18, 6.2], [7.03, 7.73, 13.37], [2.13, 3.1, 4.13], [13.07, 10.78, 10.95], [6.53, 12.05, 9.43], [1.03, 13.76, 12.58], [0.62, 6.43, 0.04], [9.77, 9.46, 1.12], [8.5, 6.16, 2.11], [6.26, 9.09, 2.69], [9.67, 9.98, 4.38], [5.52, 4.83, 8.37], [5.18, 9.97, 6.95], [12.65, 8.72, 13.3], [4.25, 11.89, 2.08], [8.9, 9.86, 7.9], [3.02, 5.69, 6.22], [1.58, 7.62, 11.04], [4.03, 9.3, 13.64], [9.25, 6.77, 9.49], [3.28, 2.02, 7.35], [7.04, 4.83, 11.4], [6.17, 3.22, 0.45], [3.0, 13.72, 4.26], [5.68, 3.56, 5.02], [10.12, 2.6, 0.46], [2.65, 2.51, 13.98], [0.99, 8.36, 3.46], [12.04, 6.56, 2.45], [7.68, 12.39, 2.56]], "Sb": [[9.12, 13.08, 13.42], [3.88, 13.38, 9.73], [12.14, 10.91, 7.22], [9.93, 10.79, 11.11], [11.46, 13.25, 2.94], [13.38, 0.84, 5.9], [4.96, 13.32, 12.71], [12.49, 3.69, 6.14], [0.77, 11.42, 1.33], [10.58, 2.98, 8.21], [10.02, 7.71, 5.71], [7.32, 1.0, 12.36], [7.06, 10.25, 11.07], [13.21, 8.24, 6.98], [6.96, 8.34, 7.92], [13.85, 6.2, 4.07], [8.53, 3.12, 6.25], [10.46, 3.27, 4.09], [13.46, 1.3, 2.94], [2.87, 6.84, 8.92], [12.59, 2.79, 0.18], [12.84, 6.36, 9.15], [11.54, 0.81, 10.76], [11.14, 8.04, 11.17], [4.5, 7.01, 4.69], [13.13, 10.19, 3.36], [2.78, 9.35, 5.07], [1.2, 4.86, 1.86], [0.26, 11.68, 5.48], [0.97, 4.65, 8.36], [12.26, 3.56, 11.34], [8.16, 13.88, 9.84], [3.92, 5.83, 2.16], [1.09, 3.41, 10.95]]}}, "density": {"method": "The volume that VASP's r²SCAN+rVV10 gave after the learned potential's quench.", "known_error": "It was about 4% under the measured density in 32 chalcogenide glasses and films.", "g_per_cm3": 4.61}, "thermal_conductivity": {"method": "Calculated by the harmonic theory of Allen and Feldman, in r²SCAN+rVV10 without spin, by our plane-wave PAW DFT code. That relaxed the cell's atoms again at its volume, to 0.003 eV/Å, and found its force constants by perturbation theory, at 300 eV and Γ. They were interpolated to 4×4×4 wavevectors, with the long-ranged forces of the Born charges. A mode's diffusivity sums its couplings to the others by the heat flux, and we gave that sum's delta function a Gaussian's standard deviation of 0.47 meV, which is four spacings of the lower half of the modes. The modes have Bose–Einstein statistics, and the structure is frozen at every temperature. Anharmonicity, the long free paths of sound waves, any electrons' heat and a film's interfaces are left out.", "known_error": "It usually reads low, and it failed its check on changes. For about 35 chalcogenide glasses and films at room temperature, it gave a median of about 0.75 of the measured value, and 0.6 to 1.15 for eight in ten. Most bulk selenides read about 0.7, as did Ge₂Sb₂Te₅, the best-measured film, while one laboratory's films and two Te-rich glasses mostly read high. It followed the changes among bulk Ge–Ga–Se glasses, but among like tellurides it did worse than assuming none. Other temperatures are unchecked, and many such glasses soften or crystallise below 600 K.", "at_300_k_w_per_m_k": 0.184, "along_x_y_and_z_at_300_k_w_per_m_k": [0.176, 0.179, 0.196], "by_temperature_w_per_m_k": {"100 K": 0.161, "150 K": 0.173, "200 K": 0.179, "250 K": 0.182, "300 K": 0.184, "400 K": 0.185, "500 K": 0.186, "600 K": 0.187}}, "dielectric_response": {"method": "Perturbation theory in r²SCAN+rVV10 by our DFT code, on one shifted k-point, with the ions' part from the harmonic modes at Γ. One soft mode can dominate that part in a cell.", "known_error": "These weren't checked against measurements, and defect levels in a quenched cell's gap can inflate them. In 99 chalcogenide cells the electronic constant was a median 6% above that of a method in VASP, and the static one 9%. In this cell, the program warned that the k-points may be too few for this response.", "electronic_dielectric_constant": 15.2, "static_dielectric_constant": 25.3, "mean_born_charges_e": {"Ge": 1.91, "S": -2.25, "Sb": 0.78}}, "run_times": ["r²SCAN+rVV10 relaxation, perturbation theory with a field and Allen–Feldman sums in our DFT code (103 atoms): 794 s on 16 vCPUs (AMD EPYC)."]}